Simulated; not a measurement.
{"formula": "BaWTeO5F2", "space_group": "P2_1/c", "property": "refractive index and optical absorption", "method": {"name": "r²SCAN by independent particles, moved to HSE06's gap, without excitons, local fields, phonons or spin–orbit coupling", "program": "dft", "known_error": "In our tests on 54 crystals with direct gaps over 1.2 eV, it missed the refractive index measured below the gap by 3% on average, while Abbe numbers were about a quarter too high, and absorption near the edge was often only half the measured."}, "notes": ["If p, d or f levels of W and Te form a band edge, spin–orbit coupling mixes them, which can brighten a weak or forbidden transition, though not one that parity forbids, and can shrink the spread between polarisations.", "The onsets share the error of HSE06's gap. In our tests on 35 oxides of early transition metals to which it gave over 4 eV, HSE06's gap was always wider than the measured one, mostly an edge of absorption, by 1.0 eV on average.", "Coordinates of k are in the reciprocal axes of the conventional cell.", "The remaining notes are on the crystal's structure and ground state.", "In a wide-gap oxide of Ti, V, Nb, Ta, Mo or W, the gap in r²SCAN is typically 0 to 15% below the measured edge of absorption, by our tests."], "structure": {"cell": {"a": 5.488, "b": 9.968, "c": 12.33, "beta": 115.14}, "sites": [["Ba", "4e", 0.0793, 0.044, 0.3378], ["W", "4e", 0.3875, 0.2349, 0.641], ["Te", "4e", 0.4287, 0.6114, 0.5714], ["O", "4e", 0.2657, 0.736, 0.7684], ["O", "4e", 0.2885, 0.0984, 0.15], ["O", "4e", 0.2925, 0.1617, 0.7588], ["O", "4e", 0.2897, 0.5147, 0.408], ["O", "4e", 0.4083, 0.2495, 0.9852], ["F", "4e", 0.0002, 0.6715, 0.9718], ["F", "4e", 0.4163, 0.0309, 0.5999]], "relaxed_in": "r²SCAN", "starting_structure": "a measured one from the Crystallography Open Database"}, "values": {"refractive_index_at_long_wavelengths": 1.94, "electronic_permittivity": 3.78, "refractive_index_at_589_nm": 1.99, "refractive_index_at_589_nm_by_polarisation": {"at 6° from a": 1.91, "along b": 2.01, "nearly perpendicular to the ab plane": 2.05}, "birefringence_at_long_wavelengths": 0.114, "birefringence_at_589_nm": 0.135, "abbe_number": 27, "onset_of_direct_absorption_at_1_per_μm_eV": 4.76, "onset_above_band_gap_eV": 0.21, "onset_of_direct_absorption_at_10_per_μm_eV": 4.93, "direct_absorption_at_589_nm_per_μm": 0, "efficiency_of_an_ideal_solar_cell_0.5_μm_thick_by_direct_absorption_percent": 0.0}, "ground_state": {"method": "r²SCAN", "program": "dft", "energy_above_hull_meV_per_atom": 0, "magnetic_order": "none"}, "notes_on_the_results": {"notes": ["Every transition is moved up by 0.88 eV, which makes the least direct gap 4.55 eV, as in HSE06. That is also its band gap.", "The transition across r²SCAN's least direct gap, at the zone-boundary point k = (0.5, 0, 0), is forbidden or nearly so: its Kane energy 2|p|²/m is under 0.01 eV. The first transition at that point whose mean Kane energy is 1 eV or more lies 0.46 eV higher.", "Some polarisation reaches 1 per μm at 4.68 eV, and at 4.88 eV all of them do, a spread of 0.19 eV. The first polarisation lies along b and the last perpendicular to the bc plane, 90° apart.", "Up to 12 eV, the mean ε₂, smoothed, has 7 peaks, of which the lowest in energy and the most prominent are 4.2 at 5.1 eV, 4.3 at 6.7 eV, 4.5 at 7.6 eV and 4.2 at 8.4 eV."]}, "run_times": {"this_property": ["HSE06 single point with band energies (40 atoms, 8 k-points, bands at 4 k-points): 77 s on 16 vCPUs (AMD EPYC).", "r²SCAN single point with independent-particle optics, 2 runs (40 atoms, 36 k-points): 31 s (1 k-point for the optics, 111 empty bands) and 12 min (167 empty bands) on 16 vCPUs (AMD EPYC).", "Together these used 3.6 vCPU-hours."]}}